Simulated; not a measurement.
{"formula": "LiScIrSb", "space_group": "F-43m", "property": "relaxed structure and formation energy", "method": {"name": "r²SCAN", "program": "our DFT code", "known_error": "On compounds other than oxides and halides in our tests, it missed measured formation enthalpies by 0.06 eV per atom and volumes by 1.6% on average. Its competing phases and elements may have used any of our builds. Put on one zero, their energies agreed within 0.13 meV per atom in nine of ten, but about one magnetic run in fifty ended in another state."}, "notes": ["A learned potential took the relaxation's first steps, and DFT finished it. No distortion of lower symmetry was looked for, except any that an order of spins or orbitals brings, so the crystal may be unstable against one.", "The values with spin–orbit coupling rest on a further run, with no atom moved. All the others leave it out. In our tests on six compounds, our DFT code and VASP differed by 0.01 eV per atom on average in the coupling's effect on the formation energy.", "The hull is built from a list of measured and predicted phases of these elements, in the same method. Most of those were relaxed by a learned potential and then loosely by DFT, which in a few left the potential's cell as it was.", "In our tests the cohesive energies of 22 transition metals missed by 0.4 eV per atom on average, and a compound carries its elements' errors in proportion.", "Our list of phases has no other structure of this formula, so none was compared."], "caution": "Some of these results are doubtful; see the notes after them.", "values": {"formation_energy_eV_per_atom": -0.884, "energy_above_hull_meV_per_atom": 37, "cohesive_energy_eV_per_atom": 4.7, "band_gap_eV": 1.11, "gap_is_direct": false, "least_direct_gap_eV": 1.26, "density_g_per_cm3": 9.2, "volume_Å3_per_atom": 16.5, "magnetic_order": "none", "formation_energy_with_spin_orbit_eV_per_atom": -0.87, "band_gap_with_spin_orbit_eV": 1.11, "least_direct_gap_with_spin_orbit_eV": 1.13, "dimensions_of_bonding": 3, "is_polar": false, "nearest_neighbours_Å": {"Ir–Sb": 2.78, "Li–Sc": 2.78, "Sc–Ir": 2.78}, "neighbours": {"Li": "4 Sc at 2.78 Å, 4 Sb at 2.78 Å and 6 Ir at 3.21 Å", "Sc": "4 Ir at 2.78 Å, 4 Li at 2.78 Å and 6 Sb at 3.21 Å", "Ir": "4 Sc at 2.78 Å, 4 Sb at 2.78 Å and 6 Li at 3.21 Å", "Sb": "4 Ir at 2.78 Å, 4 Li at 2.78 Å and 6 Sc at 3.21 Å"}, "lowest_mixture_of_other_formulas": [{"formula": "ScIrSb", "space_group": "F-43m", "share_of_atoms": 0.5, "formation_energy_eV_per_atom": -0.973, "structure_is_from": "OQMD"}, {"formula": "Li3Sb", "space_group": "P6_3/mmc", "share_of_atoms": 0.333, "formation_energy_eV_per_atom": -0.742, "structure_is_from": "the Materials Project"}, {"formula": "ScIr", "space_group": "Pm-3m", "share_of_atoms": 0.167, "formation_energy_eV_per_atom": -1.122, "structure_is_from": "the Materials Project"}], "energy_above_that_mixture_meV_per_atom": 37}, "structure": {"cell": {"a": 6.415}, "sites": [["Li", "4a", 0, 0, 0], ["Sc", "4c", 0.25, 0.25, 0.25], ["Ir", "4b", 0.5, 0.5, 0.5], ["Sb", "4d", 0.75, 0.75, 0.75]], "relaxed_in": "r²SCAN", "before_relaxation": {"source": "a calculated one from the Open Quantum Materials Database", "space_group": "F-43m", "cell": {"a": 6.443}, "sites": [["Li", "4a", 0, 0, 0], ["Sc", "4c", 0.25, 0.25, 0.25], ["Ir", "4b", 0.5, 0.5, 0.5], ["Sb", "4d", 0.75, 0.75, 0.75]]}}, "notes_on_the_results": {"notes": ["The formation energy is relative to bcc Li, hcp Sc (ferromagnetic in r²SCAN, unlike the real metal; the moments lower that metal by about 40 meV per Sc atom), fcc Ir and rhombohedral Sb.", "No moments survive from a start with parallel spins.", "The band gap is indirect, from a point near k = (0.23, 0.23, 0) to Γ. The least direct gap lies at Γ. Here k is in the reciprocal axes of the conventional cell.", "Without spin–orbit coupling, a narrow gap in r²SCAN of a compound of Sb, Te, Hg or Tl can be too wide as well as too narrow."]}, "run_times": {"relaxation_and_ground_state": ["The learned potential PET-MAD, first guess at the structure, which DFT may not use (4 atoms): 12 s on 4 vCPUs (Intel Xeon).", "Our DFT code, r²SCAN single point, 3 runs (4 atoms): from 4 s (5×5×5 k-mesh, spin-polarised) to 6 s (8×8×8 k-mesh) on 4 vCPUs, summing to 15 s.", "Our DFT code, r²SCAN relaxation (4 atoms, 5×5×5 k-mesh, 5 steps): 5 s on 4 vCPUs (Intel Xeon).", "Our DFT code, r²SCAN single point with band energies, 2 runs (4 atoms, 5×5×5 k-mesh): 5 s (bands at 9 k-points) and 7 s (bands at 48 k-points) on 4 vCPUs (Intel Xeon).", "Our DFT code, r²SCAN+SOC single point with band energies (4 atoms, 5×5×5 k-mesh, bands at 8 k-points): 5 s on 4 vCPUs (Intel Xeon).", "Together these used 3.3 vCPU-minutes."]}}